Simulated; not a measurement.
{"formula": "BaMgTe2", "space_group": "Pnma", "property": "point defect", "of": {"defect": "interstitial H"}, "method": {"name": "DD-RSH-CAM supercell at one k-point, with the atoms held where r²SCAN+rVV10 left them after a search in PBEsol, and corrected for its size", "program": "VASP 6.6.1, with our DFT code for the band gap and the permittivities, and pydefect 0.10.1 for the correction", "known_error": "Hydrogen's levels were 0.13 eV from measured ones on average in eight semiconductors."}, "notes": ["Charges from +1 to −1 were calculated, in a supercell of 64 atoms whose images lie 12.2 Å apart. There, at one mean-value k-point, away from Γ, VASP relaxed twelve defect structures with PBEsol, and then, with r²SCAN+rVV10, the best at each charge that the defect held. A relaxation stops, often at its first step in the second functional, once it is predicted to gain under 4 meV more in the first or 8 meV in the second, and that gain is counted. One that runs out of steps may have up to 50 meV left. The size correction (after Kumagai and Oba) uses a static permittivity of 11 to 25 by axis.", "Only its likeliest places were calculated, so a lower one may have been missed. Only the nearest neighbours are listed, so longer bonds may be left out.", "The remaining notes are on the crystal's structure and ground state.", "The gap in r²SCAN+rVV10 is typically 20 to 30% too narrow, by our tests.", "With spin–orbit coupling a gap in r²SCAN+rVV10 is usually too narrow, so it needn't be nearer the real one than the gap without."], "values": {"host_band_gap_eV": 2.27, "stable_charges": [1, -1], "transition_levels": [{"charges": "+1/-1", "above_valence_band_eV": 1.07, "below_conduction_band_eV": 1.2}]}, "structure": {"cell": {"a": 8.009, "b": 4.632, "c": 14.987}, "sites": [["Ba", "4c", 0.1248, 0.25, 0.1408], ["Mg", "4c", 0.4112, 0.25, 0.8927], ["Te", "4c", 0.1259, 0.25, 0.7535], ["Te", "4c", 0.2201, 0.25, 0.4765]], "relaxed_in": "r²SCAN+rVV10", "starting_structure": "a calculated one from the Alexandria database"}, "ground_state": {"method": "r²SCAN+rVV10", "program": "our DFT code", "energy_above_hull_meV_per_atom": 37, "magnetic_order": "none"}, "notes_on_the_results": {"notes": ["VASP then ran DD-RSH-CAM on three of the defect's structures and on the perfect cell, with the atoms held. Those are the states that were stable in r²SCAN or might become so, and the hybrid hasn't tested any other charge. The valence-band top is the perfect cell's highest level, moved by r²SCAN's step from its k-point to the true top, and the gap of 2.3 eV is DD-RSH-CAM's by our DFT code. These values leave out spin–orbit coupling, which narrows the ground state's gap by 0.12 eV. DD-RSH-CAM's share of exact exchange falls from 100% at short range to 16% at long range, which is the inverse of the crystal's electronic permittivity, and is half way between at 0.4 Å.", "As the Fermi level rises through the gap, the defect's charge goes from +1 to −1. (+1/−1) lies 1.07 eV above the valence-band top and 1.20 eV below the conduction-band bottom. It takes more than one electron at once (negative U), and there the charge 0 lies 0.61 eV higher.", "Counting from the valence-band top, the study from r²SCAN+rVV10's energies, in HSE06's gap of 1.9 eV, has (+1/−1) at 0.81 eV. That puts (+1/−1) 1.14 eV below HSE06's conduction-band bottom.", "At a charge of +1, it has 1 Te at 1.79 Å. At a charge of −1, it has 2 Mg at 1.98 Å and 1 Ba at 2.81 Å."]}, "run_times": {"this_property": ["Our DFT code, r²SCAN DFPT permittivity and Born charges with their ground state (16 atoms, 30 k-points, further k-points of its own for the field's response): 3.6 min on 4 vCPUs (AMD EPYC 9R45).", "Our DFT code, RPA@r²SCAN dielectric matrix at one q-point with its ground state (16 atoms, 2 k-points, 2,320 empty bands, 100 eV screening cutoff): 2.4 min on 16 vCPUs (Intel Xeon).", "Our DFT code, DD-RSH-CAM single point (16 atoms, 30 k-points): 2.6 min on 32 vCPUs (Intel Xeon).", "Our DFT code, r²SCAN single point, 2 runs (16 atoms): 25 s (24 k-points) and 34 s (72 k-points) on 4 vCPUs (Intel Xeon).", "Our DFT code, r²SCAN single point with band energies (16 atoms, 24 k-points, bands at 86 k-points): 40 s on 4 vCPUs (Intel Xeon 6975P-C).", "Our DFT code, r²SCAN single point with band energies (16 atoms, 24 k-points, bands at 7 k-points): 5 s on 16 vCPUs (AMD EPYC).", "Our DFT code, HSE06 single point (16 atoms, 30 k-points): 90 s on 32 vCPUs (AMD EPYC).", "Our DFT code, r²SCAN single point with band energies (16 atoms, 32 k-points, bands at 4 k-points): 21 s on 4 vCPUs (AMD EPYC).", "Our DFT code, r²SCAN DFPT Γ-point phonons, permittivity and Born charges with their ground state (16 atoms, 30 k-points, further k-points of its own for the field's response): 86 s on 16 vCPUs (AMD EPYC).", "pydefect, finite-size charge corrections, 22 runs: 2 to 3 s each on 4 vCPUs (Intel Xeon), summing to 49 s.", "Its runs, timed or not, include those on the perfect crystal, and the semilocal search for the defect's structures."]}}